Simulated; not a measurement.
{"material": "amorphous SiO₂/largely crystalline HfO₂ with an oxide layer of 75% Ge and 25% B", "family": "dipole layers between amorphous silica and largely crystalline hafnia", "design": {"dopant": "Ge", "codopant": "B", "share": 25}, "added_cations_1e14_per_cm2": {"B": 1.81, "Ge": 5.44}, "method": "Learned potentials made this structure. NEP89 quenched the two films, and PET-MAD relaxed them, and then, with every mass set to 25 u, melted the middle of the stack at 5000 K, held it at 3200 K for 4.5 ps, cooled it to 1400 K in 9 ps and then to 100 K, and relaxed it. r²SCAN at 500 eV (PAW, Γ point, dipole correction) then relaxed it for up to 12 steps, towards 0.12 eV/Å. Atoms tagged 0 stayed where the potentials put them, and those tagged 2 moved as one body. The undoped stacks' and crystalline oxides' values were calculated beforehand in the DFT code, with the same PAW files. A threshold shift is the vacuum step of a blank, which is the same stack with a layer of HfO₂, less this stack's.", "check_against_measurements": "This method missed its check: for six elements, differences between mean shifts were 0.32 V off, where 0.25 was allowed and predicting no change gives 0.44. That supports a large change's direction, and not its size. The other quantities are unchecked. No measured shift was compared for B. No measured shift was compared for Ge.", "limits": "There is no silicon channel, gate metal or fixed charge, and the layer was put at the interface by hand. The potentials have no explicit long-range electrostatics. PET-MAD's energies favour large dipoles more than r²SCAN's do, so it probably exaggerates differences between layers. The slab's free faces can set its gap. The melt's height is fixed by an assumed volume for each oxide, which the added thickness mostly repeats.", "note": "This is one small glass. Its step scatters from glass to glass by 0.6 to 1.2 V, depending on the layer, so only the mean of many is a prediction. A state's shares are as the DFT code divides it among the atoms, and another division would give other shares.", "zero_of_the_shifts": "The blank only adds HfO₂ to HfO₂, which should shift nothing, yet its vacuum step lies 0.26 ± 0.05 V from that of the stack with no layer, for an unknown cause. So the zero of these shifts is unsure by about that much, and those from the blank were mostly more negative than the measured ones. This layer's mean shift is negative from the blank and positive from the stack with no layer, so the calculation doesn't show which way it moves a threshold.", "threshold_shift_of_all_cells_V": {"mean": -0.161, "standard_error": 0.087, "cells": 124, "mean_from_the_stack_with_no_layer": 0.099}, "r2SCAN": {"vacuum_step_hafnia_less_silica_eV": -1.884, "slab_gap_eV": 4.43, "highest_filled_state_shares": {"Si": 0.0, "O": 0.94, "Hf": 0.04, "Ge": 0.01, "B": 0.0}, "lowest_empty_state_shares": {"Si": 0.0, "O": 0.44, "Hf": 0.54, "Ge": 0.02, "B": 0.0}, "threshold_shift_V": 0.357, "largest_force_left_eV_per_angstrom": 0.092, "dopants": {"B": {"effective_coordination_number": 2.95, "oxygen_bond_angstrom": 1.37, "share_of_its_oxygens_on_Si": 0.0, "share_of_its_oxygens_on_Hf": 0.83}, "Ge": {"effective_coordination_number": 3.98, "oxygen_bond_angstrom": 1.748, "share_of_its_oxygens_on_Si": 0.41, "share_of_its_oxygens_on_Hf": 0.45}}, "Si_O_Si_bridges": 43, "oxygens_on_one_Si": 10, "O_O_bonds": 0}, "structure_from_the_learned_potentials": {"cell_angstrom": [10.5, 10.5, 29.0], "elements": "Si Si O O Si O Si O Si Si O O O O O O Si O O Si O O Si O O O O O Si O O O O Si O O Si Si O O Si O Si Si O O Si Si O O O O O O Si O O O O O O O Si O O Si O Si Si O O Si O O O Hf Hf O Hf Hf O Hf Hf O O O O O O Hf O O O O O O O O O Hf Hf O O O Hf Hf O O O Hf O O O O Hf O Hf O O Hf Hf O Hf Hf Hf Hf O O O O O Hf O Hf O O O O O Hf O O O Hf O O O O Ge Ge B Ge O O O Ge O O B O O O Ge Ge O O O", "tags": "10101111000111100010000110110000000110011110001110101001110001100001000111221222111212212211122122212112111212222121112212112121112222112121112211111111111111111111111", "positions_angstrom": [[2.017, 5.066, 13.219], [3.743, 7.962, 6.192], [0.236, 10.362, 12.75], [6.683, 7.696, 8.087], [10.267, 5.185, 10.894], [1.472, 8.084, 9.379], [7.332, 9.322, 11.257], [2.702, 5.611, 9.265], [7.82, 4.75, 7.245], [2.595, 2.684, 7.521], [5.491, 1.182, 6.358], [1.179, 1.223, 15.057], [6.166, 4.82, 12.553], [6.215, 8.897, 12.341], [6.488, 9.723, 9.942], [7.615, 5.301, 8.763], [2.109, 6.927, 8.501], [10.08, 1.79, 8.357], [6.239, 6.528, 10.567], [6.416, 6.373, 8.971], [4.412, 10.348, 8.32], [3.906, 3.559, 7.84], [4.159, 0.345, 6.784], [8.322, 0.077, 11.636], [8.265, 7.988, 11.145], [9.396, 4.462, 7.081], [5.015, 2.622, 12.507], [4.518, 0.674, 10.885], [6.806, 7.455, 6.475], [1.114, 6.364, 7.369], [6.284, 1.548, 8.854], [2.072, 2.208, 8.957], [2.573, 7.153, 5.339], [4.028, 4.717, 8.961], [5.128, 5.672, 8.308], [0.156, 3.915, 9.944], [10.353, 8.081, 9.511], [6.64, 1.864, 7.289], [7.368, 5.939, 6.219], [3.506, 4.875, 12.601], [2.298, 2.186, 14.33], [0.887, 5.267, 12.072], [9.947, 0.121, 11.37], [9.496, 8.738, 6.547], [3.752, 9.564, 5.892], [1.523, 3.654, 6.848], [4.307, 1.179, 12.432], [0.514, 2.377, 9.535], [4.598, 4.122, 10.368], [0.493, 5.216, 5.152], [7.53, 6.677, 13.479], [6.892, 3.44, 7.012], [2.02, 6.418, 14.138], [9.544, 8.254, 8.108], [1.056, 6.641, 5.777], [10.184, 6.55, 10.028], [10.198, 9.456, 10.312], [1.69, 3.679, 14.035], [3.296, 7.754, 7.756], [2.926, 1.389, 6.63], [8.011, 1.134, 6.892], [0.103, 1.496, 10.824], [4.794, 4.125, 11.979], [10.473, 7.84, 5.594], [5.292, 7.533, 5.859], [9.605, 1.288, 6.863], [10.063, 10.273, 6.482], [5.393, 0.343, 9.53], [0.107, 3.94, 6.144], [7.954, 8.522, 6.005], [10.096, 2.412, 5.755], [5.522, 9.17, 13.764], [5.547, 2.402, 20.1], [5.644, 7.816, 18.09], [1.766, 4.052, 22.031], [8.485, 0.551, 23.413], [5.053, 2.032, 16.589], [4.484, 7.557, 21.838], [3.239, 0.553, 23.423], [5.9, 2.303, 22.312], [5.631, 5.273, 15.375], [1.184, 2.007, 18.214], [3.49, 3.908, 19.631], [9.736, 4.055, 21.827], [1.613, 3.934, 18.772], [9.735, 0.554, 21.831], [4.535, 2.306, 23.789], [8.333, 3.479, 19.697], [4.484, 0.557, 21.835], [0.652, 5.803, 22.313], [2.886, 2.01, 19.847], [9.004, 1.411, 14.595], [6.031, 6.085, 20.238], [9.734, 7.554, 21.828], [1.765, 7.555, 22.033], [8.378, 6.083, 19.687], [9.783, 2.306, 23.787], [7.343, 9.304, 23.837], [7.342, 5.799, 23.842], [6.761, 9.527, 18.454], [5.9, 9.303, 22.315], [2.112, 8.837, 15.89], [9.827, 9.306, 15.024], [2.092, 2.303, 23.848], [9.815, 7.494, 19.785], [9.583, 0.252, 19.741], [6.755, 5.367, 18.129], [2.093, 9.304, 23.847], [8.38, 8.944, 19.516], [3.237, 7.553, 23.425], [7.014, 0.553, 22.021], [4.485, 4.061, 21.837], [1.764, 0.553, 22.035], [2.632, 0.575, 17.834], [0.652, 2.303, 22.316], [9.955, 2.86, 17.415], [5.002, 5.615, 17.196], [5.518, 9.423, 20.187], [9.784, 9.299, 23.787], [8.488, 7.55, 23.414], [9.959, 4.402, 19.02], [7.341, 2.301, 23.836], [3.982, 0.374, 19.565], [4.493, 7.564, 19.718], [0.651, 9.302, 22.316], [8.24, 2.629, 15.906], [7.015, 4.053, 22.023], [0.213, 1.977, 19.979], [3.064, 8.985, 19.227], [5.253, 0.475, 17.982], [7.011, 7.551, 22.029], [3.237, 4.053, 23.424], [9.783, 5.8, 23.784], [8.488, 4.051, 23.412], [9.792, 5.63, 17.457], [0.433, 9.232, 20.183], [4.534, 5.804, 23.799], [0.116, 0.174, 17.982], [2.091, 5.804, 23.844], [1.606, 9.289, 17.723], [3.684, 5.87, 19.109], [0.449, 5.864, 20.173], [4.536, 9.306, 23.793], [5.897, 5.801, 22.32], [3.466, 2.281, 15.436], [8.589, 7.334, 16.322], [7.683, 0.82, 19.327], [6.678, 9.015, 14.89], [7.597, 6.424, 11.717], [2.992, 7.525, 15.101], [7.072, 5.829, 19.347], [6.878, 5.194, 14.174], [4.309, 8.144, 14.106], [4.903, 0.164, 13.559], [4.361, 3.7, 17.78], [8.248, 8.951, 15.663], [2.776, 1.485, 12.924], [6.856, 2.708, 17.514], [9.648, 6.915, 17.092], [7.877, 10.076, 16.929], [6.412, 2.015, 15.269], [3.494, 6.676, 16.514], [7.066, 2.47, 19.211], [10.324, 0.35, 14.354], [0.005, 7.838, 17.778], [8.765, 5.11, 11.533], [8.158, 4.243, 14.841]]}, "structure_after_r2SCAN": {"cell_angstrom": [10.5, 10.5, 29.0], "elements": "Si Si O O Si O Si O Si Si O O O O O O Si O O Si O O Si O O O O O Si O O O O Si O O Si Si O O Si O Si Si O O Si Si O O O O O O Si O O O O O O O Si O O Si O Si Si O O Si O O O Hf Hf O Hf Hf O Hf Hf O O O O O O Hf O O O O O O O O O Hf Hf O O O Hf Hf O O O Hf O O O O Hf O Hf O O Hf Hf O Hf Hf Hf Hf O O O O O Hf O Hf O O O O O Hf O O O Hf O O O O Ge Ge B Ge O O O Ge O O B O O O Ge Ge O O O", "tags": "10101111000111100010000110110000000110011110001110101001110001100001000111221222111212212211122122212112111212222121112212112121112222112121112211111111111111111111111", "positions_angstrom": [[1.939, 5.064, 13.137], [3.743, 7.962, 6.192], [0.185, 10.33, 12.709], [6.683, 7.696, 8.087], [10.216, 5.195, 10.828], [1.474, 8.065, 9.408], [7.314, 9.365, 11.252], [2.701, 5.61, 9.26], [7.82, 4.75, 7.245], [2.595, 2.684, 7.521], [5.491, 1.182, 6.358], [1.068, 1.227, 14.966], [6.118, 4.788, 12.522], [6.18, 8.971, 12.33], [6.479, 9.726, 9.924], [7.615, 5.301, 8.763], [2.109, 6.927, 8.501], [10.08, 1.79, 8.357], [6.24, 6.56, 10.562], [6.416, 6.373, 8.971], [4.412, 10.348, 8.32], [3.906, 3.559, 7.84], [4.159, 0.345, 6.784], [8.304, 0.127, 11.598], [8.262, 8.042, 11.186], [9.396, 4.462, 7.081], [4.925, 2.611, 12.5], [4.488, 0.679, 10.85], [6.806, 7.455, 6.475], [1.114, 6.364, 7.369], [6.284, 1.548, 8.854], [2.072, 2.208, 8.957], [2.573, 7.153, 5.339], [4.028, 4.717, 8.961], [5.128, 5.672, 8.308], [0.102, 3.925, 9.881], [10.354, 8.094, 9.497], [6.64, 1.864, 7.289], [7.368, 5.939, 6.219], [3.452, 4.867, 12.591], [2.16, 2.192, 14.198], [0.87, 5.281, 11.956], [9.926, 0.144, 11.322], [9.496, 8.738, 6.547], [3.752, 9.564, 5.892], [1.523, 3.654, 6.848], [4.196, 1.188, 12.372], [0.51, 2.391, 9.522], [4.577, 4.106, 10.361], [0.493, 5.216, 5.152], [7.435, 6.708, 13.445], [6.892, 3.44, 7.012], [1.882, 6.41, 14.051], [9.544, 8.254, 8.108], [1.056, 6.641, 5.777], [10.12, 6.57, 9.99], [10.186, 9.488, 10.263], [1.545, 3.68, 13.924], [3.296, 7.754, 7.756], [2.926, 1.389, 6.63], [8.011, 1.134, 6.892], [0.103, 1.525, 10.825], [4.739, 4.114, 11.968], [10.473, 7.84, 5.594], [5.292, 7.533, 5.859], [9.605, 1.288, 6.863], [10.063, 10.273, 6.482], [5.389, 0.348, 9.518], [0.107, 3.94, 6.144], [7.954, 8.522, 6.005], [10.096, 2.412, 5.755], [5.362, 9.181, 13.688], [5.252, 2.447, 19.934], [5.411, 7.821, 17.971], [1.432, 4.097, 21.884], [8.152, 0.596, 23.265], [4.916, 2.065, 16.417], [4.151, 7.602, 21.69], [2.905, 0.598, 23.275], [5.566, 2.347, 22.165], [5.486, 5.282, 15.277], [0.963, 2.051, 18.091], [3.277, 3.93, 19.463], [9.403, 4.1, 21.679], [1.379, 3.969, 18.646], [9.402, 0.599, 21.683], [4.201, 2.351, 23.641], [8.06, 3.488, 19.603], [4.151, 0.602, 21.687], [0.319, 5.848, 22.165], [2.62, 2.034, 19.688], [8.921, 1.452, 14.504], [5.726, 6.114, 20.103], [9.4, 7.599, 21.68], [1.432, 7.6, 21.885], [8.09, 6.114, 19.635], [9.45, 2.35, 23.639], [7.01, 9.349, 23.689], [7.009, 5.844, 23.694], [6.502, 9.546, 18.311], [5.566, 9.348, 22.167], [1.887, 8.88, 15.7], [9.632, 9.319, 14.934], [1.759, 2.348, 23.7], [9.532, 7.522, 19.631], [9.314, 0.3, 19.586], [6.52, 5.374, 18.036], [1.76, 9.349, 23.7], [8.11, 8.981, 19.383], [2.904, 7.598, 23.277], [6.681, 0.598, 21.874], [4.151, 4.105, 21.69], [1.431, 0.598, 21.887], [2.395, 0.606, 17.673], [0.318, 2.348, 22.169], [9.718, 2.914, 17.32], [4.8, 5.652, 17.063], [5.221, 9.464, 20.03], [9.45, 9.344, 23.64], [8.155, 7.594, 23.266], [9.707, 4.401, 18.96], [7.008, 2.346, 23.688], [3.716, 0.407, 19.37], [4.198, 7.595, 19.561], [0.318, 9.347, 22.168], [8.099, 2.639, 15.808], [6.682, 4.098, 21.875], [-0.069, 2.045, 19.85], [2.781, 9.004, 19.035], [5.018, 0.499, 17.805], [6.678, 7.596, 21.881], [2.904, 4.098, 23.276], [9.45, 5.845, 23.636], [8.154, 4.095, 23.264], [9.543, 5.697, 17.444], [0.127, 9.272, 20.051], [4.201, 5.849, 23.651], [-0.114, 0.234, 17.854], [1.758, 5.849, 23.696], [1.358, 9.331, 17.533], [3.417, 5.891, 18.962], [0.178, 5.911, 20.053], [4.203, 9.35, 23.646], [5.564, 5.846, 22.172], [3.345, 2.312, 15.272], [8.361, 7.349, 16.209], [7.394, 0.846, 19.209], [6.429, 8.999, 14.899], [7.601, 6.469, 11.694], [2.818, 7.573, 14.963], [6.803, 5.855, 19.253], [6.778, 5.222, 14.121], [4.134, 8.147, 13.944], [4.727, 0.166, 13.523], [4.155, 3.728, 17.622], [8.049, 8.975, 15.57], [2.644, 1.502, 12.79], [6.667, 2.748, 17.378], [9.42, 6.954, 16.985], [7.698, 10.108, 16.839], [6.293, 2.032, 15.12], [3.326, 6.784, 16.406], [6.798, 2.503, 19.08], [10.205, 0.347, 14.28], [-0.224, 7.904, 17.626], [8.737, 5.135, 11.52], [8.055, 4.298, 14.818]]}, "run_times": ["melt and quench of 2 cells with the learned potential PET-MAD, 64 runs (167 atoms): 2,628 to 5,734 s each on 4 vCPUs (AMD EPYC, Intel Xeon).", "r²SCAN relaxation, 127 runs (167 atoms): 89 to 947 s each on 16 vCPUs (AMD EPYC, Intel Xeon).", "HSE06 single point, 4 runs (167 atoms): 550 to 1,149 s each on 16 vCPUs (AMD EPYC, Intel Xeon)."]}